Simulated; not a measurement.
{"formula": "CsNiGaF6", "space_group": "Imma", "property": "relaxed structure and formation energy", "method": {"name": "r²SCAN+U (U = 2.4 eV on Ni)", "program": "dft", "known_error": "On oxides and halides with a U in our tests, it missed measured formation enthalpies by 0.03 eV per atom and volumes by 1% on average. Its competing phases and elements may have used any of our builds. Put on one zero, their energies agreed within 0.13 meV per atom in nine of ten, but about one magnetic run in fifty ended in another state."}, "notes": ["A learned potential took the relaxation's first steps, and DFT finished it. No distortion of lower symmetry was looked for, except any that an order of spins or orbitals brings, so the crystal may be unstable against one.", "The hull is built from a list of measured and predicted phases of these elements, in the same method. Most of those were relaxed by a learned potential and then loosely by DFT, which in a few left the potential's cell as it was.", "The energies of the metals with a U, and of O₂, F₂ and Cl₂, each have a shift that is fitted to measured formation enthalpies.", "In our tests on fluorides of Cr and Co, the method favoured the metal's higher valence by about 0.2 eV per metal atom, which bears on the energy above the hull.", "A label such as F1 counts that element's sites, in the structure's order.", "The formation energy is relative to bcc Cs, Ni's fitted energy, α-Ga and F₂'s fitted energy.", "Our list of phases has no other structure of this formula, so none was compared.", "The relaxed crystal is itself among the listed phases, one from the Materials Project.", "In our tests on five chlorides and bromides, the gap in r²SCAN with a U was up to 1.5 eV too narrow. We have tested no fluoride, whose gap may be several eV too narrow.", "r²SCAN+U can choose the wrong magnetic order, or give one to a crystal that really has none."], "values": {"formation_energy_eV_per_atom": -2.826, "energy_above_hull_meV_per_atom": 0, "band_gap_eV": 4.94, "gap_is_direct": true, "least_direct_gap_eV": 4.94, "density_g_per_cm3": 4.61, "volume_Å3_per_atom": 15.03, "magnetic_order": "antiferromagnetic", "kind_of_order_is_decided_in_this_method": true, "net_moment_μB_per_formula_unit": 0.0, "dimensions_of_bonding": 3, "is_polar": false, "nearest_neighbours_Å": {"Ga–F": 1.87, "Ni–F": 1.97, "Cs–F": 3.03}, "neighbours": {"Cs": "6 F (1 at 3.03, 4 at 3.15 and 1 at 3.27 Å) [CsF₆ octahedron; 12 more F at 3.67 to 3.69 Å]", "Ni": "6 F (2 at 1.97 and 4 at 2.02 Å) [NiF₆ octahedron, angles 87 to 93°]", "Ga": "6 F (4 at 1.87 and 2 at 1.92 Å) [GaF₆ octahedron]", "F1": "2 Ni at 1.97 Å (133° apart) and 1 Cs at 3.03 Å", "F2": "2 Ga at 1.92 Å (142° apart) and 1 Cs at 3.27 Å", "F3": "1 Ga at 1.87 Å, 1 Ni at 2.02 Å (Ga–F–Ni 138°) and 1 Cs at 3.15 Å"}, "shortest_distances_of_other_pairs_Å": {"Ni–Ni": 3.62, "Ni–Ga": 3.63, "Ga–Ga": 3.64}, "lowest_mixture_of_other_formulas": [{"formula": "CsGaF4", "space_group": "Pmmn", "share_of_atoms": 0.667, "formation_energy_eV_per_atom": -3.042, "structure_is_by_analogy": true}, {"formula": "NiF2", "space_group": "P4_2/mnm", "share_of_atoms": 0.333, "formation_energy_eV_per_atom": -2.309, "structure_is_from": "the Materials Project"}], "energy_above_that_mixture_meV_per_atom": -28}, "structure": {"cell": {"a": 7.243, "b": 7.285, "c": 10.254}, "sites": [["Cs", "4e", 0, 0.25, 0.6211], ["Ni", "4c", 0.25, 0.25, 0.25], ["Ga", "4a", 0, 0, 0], ["F", "4e", 0, 0.25, 0.3261], ["F", "4e", 0, 0.25, 0.9396], ["F", "16j", 0.1854, 0.0485, 0.1225]], "relaxed_in": "r²SCAN+U (U = 2.4 eV on Ni)", "before_relaxation": {"source": "a calculated one from the Materials Project", "space_group": "Imma", "cell": {"a": 7.218, "b": 7.285, "c": 10.249}, "sites": [["Cs", "4e", 0, 0.25, 0.6204], ["Ni", "4c", 0.25, 0.25, 0.25], ["Ga", "4a", 0, 0, 0], ["F", "4e", 0, 0.25, 0.326], ["F", "4e", 0, 0.25, 0.9381], ["F", "16j", 0.187, 0.0495, 0.1225]]}}, "notes_on_the_results": {"notes": ["Through its 6 F, Ni shares corners with 2 Ni (Ni–F–Ni 133°) and 4 Ga. Through its 6 F, Ga shares corners with 4 Ni and 2 Ga (Ga–F–Ga 142°). That count leaves out Cs.", "Occupations of the d shells' natural orbitals, out of 1 for each spin, with U = 2.4 eV on Ni: Ni, majority 1.00 × 5 and minority 1.00 × 3, 0.11, 0.09.", "The band gap is direct, at Γ."]}, "run_times": {"relaxation_and_ground_state": ["The learned potential PET-OMat, first guess at the structure, which DFT may not use (18 atoms): 7 s on 4 vCPUs (Intel Xeon).", "r²SCAN+U single point, 7 runs: from 7 s (18 atoms, 3×3×3 k-mesh, light settings) to 33 s (36 atoms, 16 k-points, spin-polarised, light settings) on 4 vCPUs, summing to 1.9 min.", "r²SCAN+U single point, 6 runs (spin-polarised): from 4 s (36 atoms, 16 k-points, light settings) to 17 s (18 atoms, 5×5×5 k-mesh) on 16 vCPUs, summing to 71 s.", "r²SCAN+U relaxation (18 atoms, 45 k-points, spin-polarised, 5 steps): 16 s on 16 vCPUs (Intel Xeon).", "r²SCAN+U single point with band energies, 2 runs (18 atoms, 5×5×5 k-mesh, spin-polarised): 16 s (bands at 13 k-points) and 29 s (bands at 77 k-points) on 16 vCPUs (Intel Xeon).", "Together these used 43 vCPU-minutes."]}}